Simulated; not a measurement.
{"formula": "InSbSe2", "space_group": "R-3m", "property": "vacancy", "of": {"defect": "Se vacancy", "ends_as": "Sb on Se's site beside a vacancy of Sb", "charge": 0}, "method": {"name": "r²SCAN+rVV10 supercell, relaxed in a fixed cell", "program": "dft", "known_error": "In 25 pure metals the vacancy's energy was 0.3 eV from the measured one on average and up to 1.1 eV off; no alloy or metallic compound was checked, and of magnetic compounds only two oxides, whose O vacancies were 0.3 and 0.9 eV too high."}, "notes": ["It is in a supercell of 48 atoms that repeats every 11.2 Å.", "Its cell was run without spin, so no moment was looked for.", "In the compound the chemical potential of Se is at most its element's, and wherever it is lower, the vacancy costs less by as much.", "The values leave out spin–orbit coupling."], "structure": {"cell": {"a": 4.182, "c": 21.112}, "sites": [["In", "3a", 0, 0, 0], ["Sb", "3b", 0, 0, 0.5], ["Se", "6c", 0, 0, 0.2445]], "relaxed_in": "r²SCAN+rVV10", "starting_structure": "a calculated one from the Alexandria database"}, "values": {"formation_energy_with_its_atom_put_in_its_element_eV": 0.48, "the_same_with_no_atom_moved_eV": 2.18, "element_as": "trigonal Se (space group P3_121)", "change_of_net_moment_muB": null}, "ground_state": {"method": "r²SCAN+rVV10", "program": "dft", "energy_above_hull_meV_per_atom": 162, "magnetic_order": "none"}, "notes_on_the_results": {"notes": ["Relaxing moves the nearest atoms: 3 Sb by 0.06 to 2.81 Å inwards; 3 In by between 0.07 Å inwards and 0.10 Å outwards. One Sb atom moves into the empty site and leaves its own, so the defect is an antisite beside a vacancy of Sb. The distances that shorten by 0.4 Å or more, to under 3.6 Å, are 1 In–Sb from 5.97 to 2.92 Å, 2 Sb–Sb from 4.18 to 2.91 Å and 2 In–Sb from 4.27 to 3.10 Å.", "One Se lies 7.2 Å away, about as far as the supercell reaches, yet its bond to one Sb, which is 5.4 Å from the defect, goes from 3.03 to 3.21 Å. So the distortion may be that of the defect and its copies together, and a lone one's may differ. A learned potential (PET-OMat) gave DFT its first guess. It also pushed the atoms around this vacancy to look for other minima, and the lowest that it reached in that way led DFT to the form that counts. Such a search can miss a still lower one. Also relaxed: the same site from its first guess, 1.09 eV higher (its largest move is Sb's 0.56 Å and its shortest new contact is Sb–Sb at 3.09 Å). That comparison is only on the relaxation's coarser k-points."]}, "run_times": {"this_property": ["The learned potential PET-OMat, relaxations of a supercell with a vacancy (47 atoms, 1 defect position): 44 s on 16 vCPUs (AMD EPYC).", "r²SCAN+rVV10 relaxation in a fixed cell, 4 runs (16 k-points): from 1.8 min (48 atoms, 8 steps) to 3.6 min (47 atoms, 11 steps) on 16 vCPUs (Intel Xeon), summing to 11 min.", "r²SCAN+rVV10 single point, 2 runs (4 atoms): 10 s (192 k-points) and 53 s (1,440 k-points) on 4 vCPUs (Intel Xeon).", "r²SCAN+rVV10 single point, 3 runs: from 36 s (47 atoms, 16 k-points) to 5.3 min (47 atoms, 120 k-points) on 16 vCPUs (Intel Xeon), summing to 10 min.", "Together these used 5.9 vCPU-hours.", "Its runs, timed or not, include those on the perfect crystal, but not any shared ones behind its element's energy."]}}